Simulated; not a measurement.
{"formula": "LiBeN2H5F4", "space_group": "Pna2_1", "property": "spin–orbit splittings at the band edges", "method": {"name": "r²SCAN with spin–orbit coupling", "program": "dft", "known_error": "In our tests on 11 semiconductors with no atom heavier than tellurium, r²SCAN's split-off energies were typically 5% under the measured ones (in Carrier and Wei, arXiv:cond-mat/0403409), while its gaps are usually too narrow, and its spin splittings have had only one test against measurement (Sakano et al., arXiv:1205.3005)."}, "notes": ["The bands, and so the gap, were made self-consistent with spin–orbit coupling, with no atom moved.", "Coordinates of k are in the reciprocal axes of the conventional cell.", "The remaining notes are on the crystal's structure and ground state.", "The gap in r²SCAN is typically 20 to 30% too narrow, by our tests."], "values": {"r²SCAN_gap_without_the_coupling_eV": 6.3, "r²SCAN_gap_with_the_coupling_eV": 6.3, "valence_top_at": "near k = (0, 0.21, 0)", "conduction_bottom_at": "near k = (0, 0.21, 0)", "valence_spin_splitting_meV": 0, "valence_spin_splitting_coefficient_α_eV_Å": "under 0.05", "conduction_spin_splitting_meV": 0}, "structure": {"cell": {"a": 9.789, "b": 8.807, "c": 5.046}, "sites": [["Li", "4a", 0.1817, 0.0635, 0], ["Be", "4a", 0.158, 0.8712, 0.4995], ["N", "4a", 0.0222, 0.5868, 0.9861], ["N", "4a", 0.0562, 0.275, 0.4916], ["H", "4a", 0.0099, 0.5397, 0.8009], ["H", "4a", 0.0265, 0.1986, 0.349], ["H", "4a", 0.0463, 0.2265, 0.6766], ["H", "4a", 0.122, 0.6174, 0.0039], ["H", "4a", 0.1575, 0.3009, 0.4593], ["F", "4a", -0.0025, 0.8587, 0.4821], ["F", "4a", 0.195, 0.8868, 0.8003], ["F", "4a", 0.2029, 0.015, 0.3496], ["F", "4a", 0.2215, 0.7274, 0.3803]], "relaxed_in": "r²SCAN", "starting_structure": "a measured one from the Crystallography Open Database"}, "ground_state": {"method": "r²SCAN", "program": "dft", "energy_above_hull_meV_per_atom": 107, "magnetic_order": "none"}, "notes_on_the_results": {"notes": ["Without the coupling, neither edge is a threefold level that lies clear of the other bands, so no split-off energy is given.", "Spins at the valence edge: the band's two branches lie within 1 meV of each other. Near Γ they have no splitting that is linear in k, or one with a coefficient under 0.05 eV Å.", "Spins at the conduction edge: the band's two branches lie within 1 meV of each other. The edge lies 0.149 Å⁻¹ from Γ, where time reversal makes them meet, and 12 meV lower than the band there. That is more than the splitting, so the edge has been moved by something else, and no linear coefficient describes it."]}, "run_times": {"this_property": ["r²SCAN+SOC single point with band energies (52 atoms, 24 k-points, with a search for the band edges over many further k-points): 2.2 min on 16 vCPUs (AMD EPYC)."]}}